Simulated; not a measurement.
{"formula": "FeTaMoO6", "space_group": "P4_2nm", "property": "refractive index and optical absorption", "method": {"name": "r²SCAN+U by independent particles, moved to HSE06's gap, without excitons, local fields, phonons or spin–orbit coupling", "program": "dft", "known_error": "We have no test on magnets, and in our tests on 54 other crystals with direct gaps over 1.2 eV, it missed the refractive index measured below the gap by 3% on average."}, "notes": ["Those differ slightly, which adds to the error of any difference between the runs, and can by itself fail a check.", "In a magnet one shift for all transitions is crude, and those within an ion's own shell, which colour many such crystals, are missing.", "Spin–orbit coupling, which is left out, may change the gap and this spectrum.", "The onsets share the error of HSE06's gap. In our tests on 44 magnetic insulators of 3d metals, HSE06 missed the measured gap, mostly an edge of absorption, by 0.7 eV on average, and was usually too wide.", "The remaining notes are on the crystal's structure and ground state.", "The gap in r²SCAN+U may be too narrow, but a U on Mo or W can also open a gap in a crystal that is really a metal.", "r²SCAN+U can choose the wrong magnetic order, or give one to a crystal that really has none."], "caution": "Some of these results are doubtful; see the notes after them.", "structure": {"cell": {"a": 4.676, "c": 9.383}, "sites": [["Fe", "2a", 0, 0, 0], ["Ta", "2a", 0, 0, 0.3367], ["Mo", "2a", 0, 0, 0.6649], ["O", "4c", 0.1923, 0.1923, 0.4973], ["O", "4c", 0.2058, 0.2058, 0.8214], ["O", "4c", 0.2139, 0.2139, 0.1789]], "relaxed_in": "r²SCAN+U (U = 2.5 eV on Fe and 2.7 eV on Mo)", "starting_structure": "a calculated one from the Alexandria database"}, "values": {"refractive_index_at_long_wavelengths": 2.49, "electronic_permittivity": 6.18, "refractive_index_at_589_nm": 2.77, "refractive_index_at_589_nm_by_polarisation": {"across c": 2.82, "along c": 2.67}, "birefringence_at_long_wavelengths": 0.089, "birefringence_at_589_nm": 0.149, "abbe_number": null, "onset_of_direct_absorption_at_1_per_μm_eV": 2.2, "onset_above_band_gap_eV": 0.81, "onset_of_direct_absorption_at_10_per_μm_eV": 2.68, "direct_absorption_at_589_nm_per_μm": 0.18, "efficiency_of_an_ideal_solar_cell_0.5_μm_thick_by_direct_absorption_percent": 15.3}, "ground_state": {"method": "r²SCAN+U", "program": "dft", "energy_above_hull_meV_per_atom": 51, "magnetic_order": "antiferromagnetic"}, "notes_on_the_results": {"notes": ["Every transition is moved up by 0.46 eV, which makes the least direct gap 1.39 eV, as in HSE06. That is also its band gap.", "The transition across r²SCAN+U's least direct gap is forbidden or nearly so: its Kane energy 2|p|²/m is under 0.01 eV. The first transition at that point whose mean Kane energy is 1 eV or more lies 2.96 eV higher.", "Direct absorption that is under 1 per μm, but can still matter in a thick piece, begins at the least direct gap of 1.39 eV.", "Some polarisation reaches 1 per μm at 2.14 eV, and at 2.28 eV all of them do, a spread of 0.14 eV. By axis, it is first reached at 2.28 eV across c and 2.14 eV along c.", "Up to 8 eV, the mean ε₂, smoothed by 0.1 eV, has peaks of 4.9 at 2.9 eV, 6.6 at 4.9 eV and 6.0 at 6.6 eV.", "Light of 589 nm lies above the direct gap, so the index there is the real part of a complex one, which we haven't tested and which can change fast with the wavelength. The mean index rises by 0.3782 from 656 to 486 nm, for an Abbe number of 4.7, which doesn't count, since the crystal absorbs at or near those wavelengths.", "Sunlight (AM1.5G) offers 33.1 mA/cm² above the band gap of 1.39 eV, of which a film 500 nm thick on a mirror, with no reflection at its front, absorbs 15.4. With only the radiative loss of a perfect absorber with that gap, a film's efficiency would be 15.3%.", "HSE06 can hold up moments and open a false gap in a compound of a 4d or 5d metal that is really a metal, as many ruthenates and molybdates are."]}, "run_times": {"this_property": ["HSE06 single point with band energies (36 atoms, 32 k-points, bands at 3 k-points, spin-polarised): 2.0 min on 32 vCPUs (AMD EPYC).", "PBEsol+U single point, 2 runs (36 atoms, 9 k-points, spin-polarised): 14 to 27 s each on 4 vCPUs (AMD EPYC).", "PBEsol+U search for the lowest filling of the orbitals (36 atoms, 9 k-points, spin-polarised, light settings): 1.9 min on 4 vCPUs (AMD EPYC).", "HSE06 single point with band energies (36 atoms, 32 k-points, bands at 3 k-points, spin-polarised): 5.5 min on 32 vCPUs (AMD EPYC).", "r²SCAN+U single point with independent-particle optics, 2 runs (36 atoms, 100 k-points, spin-polarised): 1.9 min (1 k-point for the optics, 105 empty bands) and 24 min (155 empty bands, k·p interpolation between the k-points) on 16 vCPUs (AMD EPYC).", "Together these used 11 vCPU-hours."]}}